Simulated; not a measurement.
{"property": "adsorption energy", "adsorbate": "ZnCl2", "adsorbate_name": "zinc dichloride", "adsorbate_formula": "Cl2Zn", "surface": "bare amorphous InGaZnO₄", "series": ["Adsorption of compounds of Zn on bare amorphous InGaZnO₄, changing the ligands"], "definition": "The energy of the slab with one adsorbate, less those of the relaxed clean slab and the free adsorbate, so that a negative one means binding. It has no zero-point, thermal or spin–orbit term.", "method": "Plane-wave PAW DFT, with a dipole correction and Gaussian smearing of 0.01 eV, extrapolated to none. r²SCAN+rVV10 relaxed the slabs at a cutoff of 570 eV with the Γ point. rev-vdW-DF2, RPBE-D3, HSE06-D3 and ωB97M-V are self-consistent single points on those structures, at 510 eV (570 for ωB97M-V). D3 is the dftd3 library's, with zero damping for RPBE and Becke–Johnson damping for HSE06. The free adsorbate is in a box, at Γ. The DFT code's cutoffs are the middle of a smooth edge, and its single points have its search for lower electronic states. The slab's runs have no spin, and that with the adsorbate was tested for a magnetic state.", "slab": "The slab was cut from a glass that the learned potential PET-MAD-S 1.6 quenched from the melt, and that r²SCAN+rVV10 relaxed to zero stress. Its lower part is held, and carries three split water molecules. That potential placed the water, and annealed the slab, and r²SCAN+rVV10 then chose among several forms. Its cell has 51 O, 12 Zn, 12 In, 12 Ga and 6 H, and one adsorbate on one side, which is 0.86 per nm².", "search": "The learned potential PET-MAD with D3 proposed poses from 80 starts and 24 further moves. DFT took a few steps in 8 trials, and went on to relax 3. The search was for the whole molecule, and didn't look for its reactions, whose products may lie much lower. Starts were put in contact, so a barrier may lie between the gas and a structure here.", "known_errors": "Against 25 measured energies of small molecules on bare MgO, TiO₂ and ZnO, r²SCAN+rVV10 passed our check. It missed them by 0.12 eV on average (20% of their mean), always binding too strongly, and changes between like cases by 0.08 eV (23%). The other methods' errors in the energies were 9% in rev-vdW-DF2, 17% in RPBE-D3, 24% in HSE06-D3 and 19% in ωB97M-V. None of those adsorbates had Cl or Zn, so this case counts as unchecked. In 76 adsorptions of molecules on silicon and, less often, its oxide and nitride, mostly weak ones, the mean differences from our values corrected to CCSD(T) were 8% (0.05 eV) for r²SCAN+rVV10, 10% for rev-vdW-DF2, 12% for ωB97M-V, 15% for RPBE-D3 and 17% for HSE06-D3. In 70 random cases, two searches that were at least as thorough as this one differed by over 0.05 eV in five (by up to 1.2 eV, or about 50%), and in a sixth only one of them found a minimum with the molecule whole. So a lower structure is missed in a few per cent or more. In 25 cases, 1.3 to 2 times the area moved the energy by 0.02 eV on average (1%), and 0.19 at most. In 27 cases on nine crystalline faces, a slab half as thick again moved it by 0.01 eV on average (1%) and 0.08 at most, but on rutile TiO₂(110) the thickness moved it by up to 0.3 eV (12%). ", "notes": ["This is one patch of 1.2 nm² of one glass, whose sites differ from each other and from other patches'."], "adsorption_energy_eV": {"r²SCAN+rVV10": -2.99, "rev-vdW-DF2": -2.39, "RPBE-D3": -2.24, "HSE06-D3": -2.92, "ωB97M-V": -2.93}, "agreement": "The 5 functionals agree on the sign. They span 0.75 eV, or 25% of r²SCAN+rVV10's value.", "log10_of_the_desorption_rate_per_s": {"about": "Only an estimate, which takes the binding energy for the barrier. Its prefactor of 1e16 per second is assumed, and could be off by two or three powers of ten. Each 0.1 eV of error in the energy is about another, and r²SCAN+rVV10 mostly binds too strongly, so the true rate is probably higher, and may lie outside the range. A reaction may come first.", "150 °C": {"r²SCAN+rVV10": -20, "range_over_the_functionals": [-20, -11]}, "300 °C": {"r²SCAN+rVV10": -10, "range_over_the_functionals": [-10, -4]}}, "in_r²SCAN+rVV10": {"geometry": {"about": "A bond here is a distance within 0.4 Å of the sum of two covalent radii, or 0.3 Å with H.", "binding": "Its Zn is bonded to 2 O of the surface; 1 of its Cl is bonded to 1 Zn of the surface; 1 of its Cl is bonded to 1 In of the surface.", "bonds_to_the_surface": {"adsorbate Zn (which had bonds to 2 Cl) to surface O (which had bonds to 1 Ga and 1 In)": {"ang": [1.91], "bond_index_ICOBI": [0.26]}, "adsorbate Cl (which had bonds to 1 Zn) to surface Zn (which had bonds to 3 O)": {"ang": [2.33], "bond_index_ICOBI": [0.25]}, "adsorbate Cl (which had bonds to 1 Zn) to surface In (which had bonds to 4 O)": {"ang": [2.61], "bond_index_ICOBI": [0.45]}, "adsorbate Zn (which had bonds to 2 Cl) to surface O (which had bonds to 1 Ga, 1 In and 1 Zn)": {"ang": [2.07], "bond_index_ICOBI": [0.17]}}, "height_of_its_lowest_Zn_over_the_outermost_O_ang": 0.12, "its_most_changed_bonds_free_and_adsorbed_ang": {"Zn–Cl": [[2.054, 2.384], [2.054, 2.245]]}, "angles_free_and_adsorbed_deg": {"at its bonded Zn": [[180.0], [98.3]]}, "largest_move_in_the_slab_but_for_H_ang": {"Zn": 0.32}, "shortest_distance_to_its_periodic_images_ang": 7.4}, "parts_of_the_energy_eV": {"straining_the_slab": 0.83, "straining_the_adsorbate": 1.97, "joining_the_two_in_those_shapes": -5.79}, "rVV10's_term_within_the_whole_eV": -0.38, "bader_charges_e": {"net_on_the_adsorbate's_atoms": 0.03, "at_its_closest_bonds_before_and_after": {"surface O (which had bonds to 1 Ga and 1 In)": [-1.18, -1.25], "surface Zn (which had bonds to 3 O)": [1.28, 1.27], "adsorbate Cl (which had bonds to 1 Zn)": [-0.55, -0.58], "surface In (which had bonds to 4 O)": [1.84, 1.86]}}, "dipole_of_the_free_adsorbate_debye": 0.0, "shift_of_the_vacuum_level_on_adsorption_eV": -0.05, "vibrations": {"about": "Harmonic and unscaled. The slab is fixed but for atoms bonded to the adsorbate (unless 6.5 or more times as heavy as their partner), so some modes are partly the slab's. The zero-point change is with all of it fixed. The adsorbed list has only modes with over 12% of their kinetic energy on the adsorbate, so it may lack the Zn–O stretching against the surface, in which mostly the slab's lighter atom moves. Modes against the surface are rough, and those under 100 cm⁻¹ aren't listed.", "free_per_cm": [524, 368, 111, 110], "adsorbed_per_cm": [381, 306, 265, 252, 225, 193, 174, 132, 118, 117, 111], "change_of_zero_point_energy_on_adsorption_eV": 0.03}, "other_relaxed_structures": [{"binding": "1 of its Cl is bonded to 1 Zn of the surface; 1 of its Cl is bonded to 1 In of the surface; its Zn is bonded to 3 O of the surface.", "closest_bonds": ["adsorbate Cl (which had bonds to 1 Zn) to surface Zn (which had bonds to 3 O), 2.29 Å", "adsorbate Cl (which had bonds to 1 Zn) to surface In (which had bonds to 4 O), 2.52 Å"], "energy_from_the_same_zero_eV": -2.96}, {"binding": "Its Zn is bonded to 2 O of the surface; 1 of its Cl is bonded to 1 Zn of the surface.", "closest_bonds": ["adsorbate Zn (which had bonds to 2 Cl) to surface O (which had bonds to 1 Ga and 1 In), 1.93 Å", "adsorbate Cl (which had bonds to 1 Zn) to surface Zn (which had bonds to 3 O), 2.35 Å"], "energy_from_the_same_zero_eV": -2.93}], "structure": {"about": "In Å, from the slab's nearest atom, with z along the outward normal.", "cell_ang": [[10.829, 0.0, 0.0], [0.318, 10.751, 0.0], [0.0, 0.0, 32.0]], "adsorbate": ["Zn -0.85 -1.71 0.12", "Cl -2.22 -3.34 0.84", "Cl 1.22 -2.79 0.56"], "nearest_atoms_of_the_slab": ["O 0.00 0.00 0.00", "O -1.74 -1.71 -1.74", "Zn -2.23 -3.63 -1.48", "In 1.72 -0.74 -0.98", "Zn 1.22 -3.98 -2.12", "O 1.08 -2.13 -2.40", "Ga -0.43 1.33 -1.17", "Ga -2.93 -0.29 -2.18", "O -4.05 -3.83 -2.04", "O 1.83 -5.69 -1.54", "O -2.33 1.26 -1.38", "O -0.86 -4.81 -2.30", "In -0.55 -1.66 -3.65", "O 3.58 -0.15 -0.79", "O -4.08 -6.58 -0.21"]}}, "orbital_levels_from_the_vacuum_eV": {"about": "A thin slab's edges differ from a thick crystal's, and may be those of either face. An empty level within 1.2 eV of the vacuum is left out.", "r²SCAN+rVV10": {"clean_slab_over_the_whole_zone": {"highest_filled": -7.22, "lowest_empty": -5.28}, "free_adsorbate": {"highest_filled": -8.07, "lowest_empty": -2.16}, "with_the_adsorbate_on_the_mesh": {"highest_filled": -7.21, "lowest_empty": -5.25, "shares_of_those_on_the_adsorbate": [0.03, 0.02]}}, "HSE06": {"clean_slab_over_the_whole_zone": {"highest_filled": -8.01, "lowest_empty": -4.99}, "free_adsorbate": {"highest_filled": -8.76, "lowest_empty": -1.97}, "with_the_adsorbate_on_the_mesh": {"highest_filled": -8.06, "lowest_empty": -4.95, "shares_of_those_on_the_adsorbate": [0.04, 0.01]}}}, "runs_below": "They are those on the slab with its adsorbate, and any that ran out of memory. The references' had like inputs, and are left out with their warnings. The first steps were stopped after six on purpose, which the DFT code can call a failure.", "run_times": ["search for poses with the learned potential PET-MAD-S 1.6.0 and D3 (96 atoms): 852 s on 16 vCPUs (AMD EPYC).", "r²SCAN+rVV10 first steps from several poses in the DFT code, 2 runs (96 atoms): 322 to 539 s each on 8 vCPUs (Intel Xeon).", "r²SCAN+rVV10 relaxation (96 atoms): 71 s on 8 vCPUs (AMD EPYC).", "r²SCAN+rVV10 forces at displaced structures, for vibrations, in the DFT code (96 atoms): 1,896 s on 8 vCPUs (Intel Xeon).", "r²SCAN+rVV10 single point, 3 runs (96 atoms): 134 to 385 s each on 8 vCPUs (AMD EPYC, Intel Xeon).", "rev-vdW-DF2 and RPBE single points (96 atoms): 113 s on 8 vCPUs (Intel Xeon).", "HSE06 single point (96 atoms): 393 s on 8 vCPUs (AMD EPYC).", "run in the DFT code that needed more memory: 676 s on 8 vCPUs (AMD EPYC).", "ωB97M-V single point (96 atoms): 557 s on 16 vCPUs (AMD EPYC)."]}